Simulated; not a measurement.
{"formula": "RbFeIrAs2", "space_group": "I-4m2", "property": "relaxed structure and formation energy", "method": {"name": "r²SCAN", "program": "dft", "known_error": "On magnetic metals in our tests, it missed measured formation enthalpies by 0.08 eV per atom and volumes by 2% on average. Its competing phases and elements may have used any of our builds. Put on one zero, their energies agreed within 0.13 meV per atom in nine of ten, but about one magnetic run in fifty ended in another state."}, "notes": ["A learned potential took the relaxation's first steps, and DFT finished it. No distortion of lower symmetry was looked for, except any that an order of spins or orbitals brings, so the crystal may be unstable against one.", "The values with spin–orbit coupling rest on a further run, with no atom moved and the spins started along c. All the others leave it out.", "The hull is built from a list of measured and predicted phases of these elements, in the same method. Most of those were relaxed by a learned potential and then loosely by DFT, which in a few left the potential's cell as it was.", "In our tests the cohesive energies of 22 transition metals missed by 0.4 eV per atom on average, and a compound carries its elements' errors in proportion.", "The states at the Fermi level are averaged over about 0.1 eV.", "Our list of phases has no other structure of this formula, so none was compared.", "r²SCAN puts the magnetic metals Cr, Fe and Co too low in energy beside many of their compounds, so one that has been made can seem unstable, most of all where that element is among its competing phases. In our tests, the formation energies of CoSb, Co₂P, Zr₂Co, HfCo₂, FeGe, FeSi and Cr₃Si lay about 0.1 to 0.2 eV per atom above measured ones, but those of Pt's alloys with Cr or Fe (CrPt₃, FePt, FePt₃ and Fe₃Pt) lay about as far below.", "r²SCAN can give a metal moments that are too large, or that the real one lacks, and can choose the wrong order."], "structure": {"cell": {"a": 3.983, "c": 14.154}, "sites": [["Rb", "2a", 0, 0, 0], ["Fe", "2c", 0, 0.5, 0.25], ["Ir", "2d", 0, 0.5, 0.75], ["As", "4e", 0, 0, 0.3473]], "relaxed_in": "r²SCAN", "before_relaxation": {"source": "a calculated one from the Open Quantum Materials Database", "space_group": "I-4m2", "cell": {"a": 3.956, "c": 14.292}, "sites": [["Rb", "2a", 0, 0, 0], ["Fe", "2c", 0, 0.5, 0.25], ["Ir", "2d", 0, 0.5, 0.75], ["As", "4e", 0, 0, 0.3454]]}}, "values": {"formation_energy_eV_per_atom": -0.43, "energy_above_hull_meV_per_atom": 41, "cohesive_energy_eV_per_atom": 4.09, "band_gap_eV": 0.0, "states_at_fermi_level_per_eV_per_atom": 0.12, "unenhanced_sommerfeld_coefficient_mJ_per_K2_per_mol_of_atoms": 0.28, "density_g_per_cm3": 7.15, "volume_Å3_per_atom": 22.46, "magnetic_order": "antiferromagnetic", "kind_of_order_is_decided_in_this_method": true, "net_moment_μB_per_formula_unit": 0.0, "formation_energy_with_spin_orbit_eV_per_atom": -0.422, "band_gap_with_spin_orbit_eV": 0.0, "states_at_fermi_level_with_spin_orbit_per_eV_per_atom": 0.12, "dimensions_of_bonding": 3, "is_polar": false, "nearest_neighbours_Å": {"Fe–As": 2.42, "Ir–As": 2.42, "Rb–As": 3.55}, "neighbours": {"Rb": "8 As at 3.55 Å [RbAs₈ cube]", "Fe": "4 As at 2.42 Å and 4 Ir at 2.82 Å [FeAs₄ tetrahedron]", "Ir": "4 As at 2.42 Å and 4 Fe at 2.82 Å [IrAs₄ tetrahedron]", "As": "2 Fe at 2.42 Å, 2 Ir at 2.42 Å and 4 Rb at 3.55 Å"}, "shortest_distances_of_other_pairs_Å": {"Rb–Rb": 3.98, "Fe–Fe": 3.98, "Ir–Ir": 3.98}, "lowest_mixture_of_other_formulas": [{"formula": "RbFe2As2", "space_group": "I4/mmm", "share_of_atoms": 0.5, "formation_energy_eV_per_atom": -0.396, "structure_is_from": "the Materials Project"}, {"formula": "RbIr2As2", "space_group": "I4/mmm", "share_of_atoms": 0.5, "formation_energy_eV_per_atom": -0.545, "structure_is_from": "the Materials Project"}], "energy_above_that_mixture_meV_per_atom": 41}, "notes_on_the_results": {"notes": ["Through its 4 As, Fe shares edges with 4 Ir, and corners with 4 Fe (Fe–As–Fe 111°). Through its 4 As, Ir shares edges with 4 Fe, and corners with 4 Ir (Ir–As–Ir 111°). That count leaves out Rb.", "The formation energy is relative to bcc Rb, ferromagnetic bcc Fe, fcc Ir and black As (not its usual form).", "It has no gap, as the valence and conduction bands overlap, by at least 0.26 eV.", "With spin–orbit coupling it has no gap, as the valence and conduction bands overlap by at least 0.18 eV. Without it there is none, as they overlap by at least 0.26 eV. The two overlaps come from different k-points, so a change in them needn't all be the coupling's."]}, "run_times": {"relaxation_and_ground_state": ["The learned potential PET-OMat, first guess at the structure, which DFT may not use (5 atoms): 15 s on 4 vCPUs (Intel Xeon).", "r²SCAN single point, 19 runs: from 9 s (5 atoms, 400 k-points, light settings) to 68 s (5 atoms, 800 k-points, spin-polarised) on 4 vCPUs (Intel Xeon), summing to 9.6 min.", "r²SCAN single point, 5 runs (10 atoms, spin-polarised): from 9 s to 22 s (both of those: 288 k-points, light settings) on 16 vCPUs, summing to 75 s.", "r²SCAN relaxation, 5 runs (spin-polarised): from 8 s (5 atoms, 400 k-points, 7 steps) to 48 s (10 atoms, 200 k-points, 6 steps) on 16 vCPUs, summing to 1.8 min.", "r²SCAN relaxation (5 atoms, 400 k-points, 6 steps): 32 s on 4 vCPUs (Intel Xeon).", "r²SCAN single point (5 atoms, 392 k-points, spin-polarised, light settings): 60 s on 4 vCPUs (Intel Xeon).", "r²SCAN single point with band energies, 3 runs (10 atoms, 420 k-points, spin-polarised): from 16 s (bands at 53 k-points) to 51 s (bands at 30 k-points) on 16 vCPUs, summing to 94 s.", "r²SCAN single point with density of states (10 atoms, 90 k-points, 720-point k-mesh for the density of states, spin-polarised): 50 s on 16 vCPUs (Intel Xeon).", "r²SCAN+SOC single point with density of states (10 atoms, 90 k-points, 720-point k-mesh for the density of states): 1.8 min on 16 vCPUs (Intel Xeon).", "r²SCAN+SOC single point with band energies (10 atoms, 90 k-points, bands at 13 k-points): 10 s on 16 vCPUs (AMD EPYC).", "Together these used 2.7 vCPU-hours."]}}